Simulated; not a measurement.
{"material": "amorphous SiO₂/largely crystalline HfO₂ with an oxide layer of 75% Sm and 25% Zr", "family": "dipole layers between amorphous silica and largely crystalline hafnia", "design": {"dopant": "Zr", "codopant": "Sm", "share": 75}, "added_cations_1e14_per_cm2": {"Sm": 5.44, "Zr": 1.81}, "method": "Learned potentials made this structure. NEP89 quenched the two films, and PET-MAD relaxed them, and then, with every mass set to 25 u, melted the middle of the stack at 5000 K, held it at 3200 K for 4.5 ps, cooled it to 1400 K in 9 ps and then to 100 K, and relaxed it. r²SCAN in our DFT code at 500 eV (PAW, Γ point, dipole correction) then relaxed it for up to 12 steps, towards 0.12 eV/Å. Atoms tagged 0 stayed where the potentials put them, and those tagged 2 moved as one body. The undoped stacks' and crystalline oxides' values were calculated beforehand in our DFT code, with the same PAW files. A threshold shift is the vacuum step of a blank, which is the same stack with a layer of HfO₂, less this stack's. The learned potential is poor for open 4f shells, so it melted Y in place of Sm, and only the DFT relaxation tells the two apart. There Sm is trivalent, with its 4f electrons held in the core, so their levels are left out of the gap.", "check_against_measurements": "This method missed its check: for six elements, differences between mean shifts were 0.32 V off, where 0.25 was allowed and predicting no change gives 0.44. That supports a large change's direction, and not its size. The other quantities are unchecked. No measured shift was compared for Sm. No measured shift was compared for Zr.", "limits": "There is no silicon channel, gate metal or fixed charge, and the layer was put at the interface by hand. The potentials have no explicit long-range electrostatics. PET-MAD's energies favour large dipoles more than r²SCAN's do, so it probably exaggerates differences between layers. The slab's free faces can set its gap. The melt's height is fixed by an assumed volume for each oxide, which the added thickness mostly repeats.", "note": "This is one small glass. Its step scatters from glass to glass by 0.6 to 1.2 V, depending on the layer, so only the mean of many is a prediction. A state's shares are as our DFT code divides it among the atoms, and another division would give other shares.", "caution": "Some of these results are doubtful; see the notes after them.", "zero_of_the_shifts": "The blank only adds HfO₂ to HfO₂, which should shift nothing, yet its vacuum step lies 0.26 ± 0.05 V from that of the stack with no layer, for an unknown cause. So the zero of these shifts is unsure by about that much, and those from the blank were mostly more negative than the measured ones.", "threshold_shift_of_all_cells_V": {"mean": -0.406, "standard_error": 0.067, "cells": 128, "mean_from_the_stack_with_no_layer": -0.142}, "r2SCAN": {"vacuum_step_hafnia_less_silica_eV": -0.897, "slab_gap_eV": 4.039, "highest_filled_state_shares": {"O": 0.96, "Si": 0.0, "Hf": 0.04, "Sm": 0.0, "Zr": 0.0}, "lowest_empty_state_shares": {"O": 0.38, "Si": 0.0, "Hf": 0.47, "Sm": 0.02, "Zr": 0.12}, "threshold_shift_V": -0.729, "largest_force_left_eV_per_angstrom": 0.612, "dopants": {"Sm": {"effective_coordination_number": 5.87, "oxygen_bond_angstrom": 2.354, "share_of_its_oxygens_on_Si": 0.32, "share_of_its_oxygens_on_Hf": 0.71}, "Zr": {"effective_coordination_number": 5.19, "oxygen_bond_angstrom": 2.058, "share_of_its_oxygens_on_Si": 0.3, "share_of_its_oxygens_on_Hf": 0.6}}, "Si_O_Si_bridges": 43, "oxygens_on_one_Si": 10, "O_O_bonds": 0}, "structure_from_the_learned_potentials": {"cell_angstrom": [10.5, 10.5, 29.0], "elements": "O Si O O O O O O O O O O O Si Si Si O O Si Si O O O O Si Si O Si Si O Si O Si O O O O Si O Si Si O O O Si O O O O O Si O O O O O O O Si O Si O Si O O Si Si Si Si O O O O Hf O O O Hf O O O Hf O O Hf O O Hf Hf O O Hf O O O O Hf O O O O Hf Hf O Hf O Hf Hf O Hf O O O Hf O O Hf O O Hf O O O Hf Hf O Hf O O O O Hf Hf O O Hf O O O O O Hf O O Sm O O Sm O O O O O O O O O Sm Sm Sm O O Zr Sm Zr", "tags": "100110001110111100110010000011100110110001111101011010011110000111001100121121222111221122211111122121222221211212221121221121112212211221112221111111111111111111111", "positions_angstrom": [[6.672, 9.424, 9.951], [8.002, 7.991, 5.898], [7.133, 3.147, 7.268], [7.912, 6.548, 9.258], [9.285, 5.69, 11.646], [8.863, 3.274, 5.361], [6.727, 7.056, 5.511], [1.797, 2.548, 8.347], [8.05, 8.13, 12.11], [3.268, 1.619, 10.937], [1.165, 5.998, 10.458], [3.029, 1.208, 6.433], [8.526, 0.052, 11.499], [4.185, 0.457, 11.511], [0.112, 4.895, 11.049], [0.982, 7.062, 14.428], [7.755, 9.486, 5.236], [6.931, 1.698, 5.012], [4.207, 4.108, 11.925], [4.804, 6.767, 11.592], [6.109, 5.636, 7.644], [7.339, 0.576, 7.372], [10.31, 4.023, 9.684], [2.779, 5.827, 8.249], [5.842, 5.8, 6.056], [6.678, 1.872, 8.139], [9.803, 2.257, 7.816], [6.895, 0.259, 5.813], [5.123, 9.206, 9.261], [10.357, 7.387, 13.273], [8.911, 6.827, 12.741], [10.271, 7.116, 8.029], [10.006, 3.238, 6.498], [10.139, 1.39, 13.043], [5.617, 3.496, 11.439], [5.298, 10.439, 5.815], [5.877, 6.093, 10.549], [6.572, 2.238, 11.232], [10.113, 4.796, 6.944], [2.876, 5.554, 6.649], [8.895, 7.682, 8.687], [6.993, 2.003, 9.681], [5.741, 0.961, 11.816], [4.235, 9.687, 10.505], [8.026, 9.196, 10.83], [8.068, 2.503, 11.854], [8.03, 8.326, 7.482], [3.323, 4.466, 10.584], [1.516, 6.285, 6.064], [5.168, 8.031, 12.508], [9.294, 1.45, 11.662], [4.183, 9.732, 7.981], [3.448, 10.463, 12.905], [0.881, 2.665, 5.849], [4.234, 6.1, 5.926], [9.227, 8.734, 9.843], [4.581, 5.546, 12.671], [3.494, 7.026, 10.647], [2.674, 5.82, 9.902], [3.01, 3.944, 6.456], [10.464, 6.344, 6.605], [6.355, 4.455, 5.241], [4.367, 0.51, 7.019], [3.415, 3.364, 13.121], [10.454, 1.615, 10.438], [6.31, 6.459, 9.024], [2.219, 2.569, 6.768], [7.271, 3.165, 5.656], [0.274, 2.593, 9.092], [5.358, 7.726, 8.706], [9.401, 7.14, 5.599], [5.075, 1.674, 7.921], [3.379, 9.546, 15.901], [9.237, 10.108, 23.56], [3.954, 7.108, 20.094], [5.77, 9.808, 18.024], [5.737, 8.644, 22.167], [9.053, 0.884, 19.901], [2.237, 0.867, 21.98], [2.238, 3.392, 22.169], [7.487, 0.901, 23.936], [6.24, 5.322, 15.214], [9.218, 1.903, 18.163], [7.962, 6.484, 14.049], [7.486, 7.526, 22.457], [3.985, 6.152, 23.928], [7.631, 7.478, 20.298], [9.932, 1.621, 15.12], [2.237, 10.109, 23.562], [3.988, 8.96, 23.988], [9.235, 0.861, 21.978], [5.356, 0.315, 19.812], [9.59, 9.674, 18.908], [10.245, 3.267, 16.216], [1.584, 1.976, 14.711], [9.291, 7.199, 18.09], [6.115, 1.732, 15.302], [3.987, 0.902, 23.932], [2.237, 8.642, 22.17], [10.034, 4.663, 18.601], [5.738, 6.118, 21.975], [0.581, 2.8, 18.339], [3.987, 2.277, 22.461], [9.237, 3.387, 22.172], [5.737, 4.861, 23.557], [7.484, 3.711, 23.987], [3.985, 7.528, 22.459], [10.42, 8.927, 17.243], [7.486, 8.96, 23.984], [4.32, 3.208, 17.806], [1.86, 8.423, 18.014], [0.488, 3.708, 23.987], [7.526, 2.179, 20.299], [5.738, 10.11, 23.56], [9.238, 8.639, 22.169], [0.484, 6.15, 23.937], [7.583, 8.729, 18.534], [5.362, 4.53, 18.834], [9.24, 6.111, 21.976], [2.353, 8.272, 19.904], [2.231, 6.116, 21.978], [3.988, 3.711, 23.987], [1.631, 1.114, 17.881], [9.357, 6.187, 19.832], [0.486, 7.522, 22.462], [4.525, 4.828, 16.115], [5.924, 6.106, 19.838], [2.34, 3.697, 17.537], [0.488, 8.958, 23.988], [7.486, 6.152, 23.928], [8.315, 9.03, 16.609], [2.236, 4.86, 23.56], [7.486, 2.274, 22.462], [0.522, 7.398, 20.368], [4.421, 1.989, 19.402], [0.487, 2.274, 22.461], [5.737, 3.394, 22.166], [6.166, 7.229, 18.202], [5.513, 7.604, 15.338], [0.278, 2.145, 20.241], [5.74, 0.868, 21.98], [9.237, 4.859, 23.561], [0.485, 0.899, 23.932], [7.623, 5.019, 16.562], [2.658, 3.998, 15.165], [5.692, 10.272, 14.607], [7.324, 10.146, 19.96], [1.768, 2.053, 12.403], [0.196, 7.53, 15.801], [8.024, 1.11, 15.085], [7.673, 5.049, 19.916], [0.271, 10.459, 15.897], [1.079, 5.478, 14.82], [0.714, 3.9, 12.133], [6.296, 3.501, 14.438], [2.407, 7.727, 14.108], [3.983, 2.014, 16.001], [9.761, 5.489, 16.463], [4.45, 8.26, 17.331], [7.629, 3.475, 18.446], [6.195, 2.39, 17.178], [3.719, 9.73, 19.91], [4.103, 8.893, 14.04], [7.318, 8.852, 14.731], [2.377, 0.74, 16.148]]}, "structure_after_r2SCAN": {"cell_angstrom": [10.5, 10.5, 29.0], "elements": "O Si O O O O O O O O O O O Si Si Si O O Si Si O O O O Si Si O Si Si O Si O Si O O O O Si O Si Si O O O Si O O O O O Si O O O O O O O Si O Si O Si O O Si Si Si Si O O O O Hf O O O Hf O O O Hf O O Hf O O Hf Hf O O Hf O O O O Hf O O O O Hf Hf O Hf O Hf Hf O Hf O O O Hf O O Hf O O Hf O O O Hf Hf O Hf O O O O Hf Hf O O Hf O O O O O Hf O O Sm O O Sm O O O O O O O O O Sm Sm Sm O O Zr Sm Zr", "tags": "100110001110111100110010000011100110110001111101011010011110000111001100121121222111221122211111122121222221211212221121221121112212211221112221111111111111111111111", "positions_angstrom": [[6.68, 9.501, 9.855], [8.002, 7.991, 5.898], [7.133, 3.147, 7.268], [7.915, 6.566, 9.27], [9.29, 5.667, 11.476], [8.863, 3.274, 5.361], [6.727, 7.056, 5.511], [1.797, 2.548, 8.347], [8.052, 8.107, 11.934], [3.31, 1.684, 10.77], [1.189, 5.983, 10.431], [3.029, 1.208, 6.433], [8.469, 0.068, 11.507], [4.209, 0.535, 11.364], [0.132, 4.868, 10.975], [1.049, 7.216, 14.059], [7.755, 9.486, 5.236], [6.931, 1.698, 5.012], [4.208, 4.103, 11.898], [4.85, 6.753, 11.534], [6.109, 5.636, 7.644], [7.339, 0.576, 7.372], [10.33, 4.018, 9.612], [2.779, 5.827, 8.249], [5.842, 5.8, 6.056], [6.678, 1.872, 8.139], [9.803, 2.257, 7.816], [6.895, 0.259, 5.813], [5.132, 9.212, 9.235], [10.496, 7.542, 12.84], [9.035, 6.872, 12.503], [10.271, 7.116, 8.029], [10.006, 3.238, 6.498], [10.05, 1.349, 13.111], [5.627, 3.516, 11.422], [5.298, 10.439, 5.815], [5.879, 6.015, 10.503], [6.59, 2.277, 11.196], [10.113, 4.796, 6.944], [2.876, 5.554, 6.649], [8.895, 7.682, 8.687], [7.045, 2.052, 9.658], [5.759, 0.979, 11.704], [4.238, 9.694, 10.466], [8.022, 9.255, 10.733], [8.053, 2.532, 11.869], [8.03, 8.326, 7.482], [3.358, 4.487, 10.557], [1.516, 6.285, 6.064], [5.312, 8.056, 12.327], [9.262, 1.458, 11.715], [4.183, 9.732, 7.981], [3.47, 10.579, 12.772], [0.881, 2.665, 5.849], [4.234, 6.1, 5.926], [9.24, 8.807, 9.767], [4.659, 5.548, 12.661], [3.511, 7.028, 10.644], [2.696, 5.827, 9.89], [3.01, 3.944, 6.456], [10.464, 6.344, 6.605], [6.355, 4.455, 5.241], [4.367, 0.51, 7.019], [3.367, 3.382, 13.047], [10.405, 1.61, 10.448], [6.321, 6.45, 9.013], [2.219, 2.569, 6.768], [7.271, 3.165, 5.656], [0.273, 2.567, 9.087], [5.371, 7.72, 8.725], [9.401, 7.14, 5.599], [5.075, 1.674, 7.921], [3.556, 9.486, 15.677], [9.294, 10.055, 23.163], [3.985, 7.012, 19.48], [5.6, 9.45, 17.832], [5.794, 8.591, 21.77], [9.133, 0.862, 19.51], [2.294, 0.814, 21.583], [2.295, 3.339, 21.771], [7.544, 0.848, 23.539], [6.039, 5.357, 14.855], [9.472, 1.84, 17.634], [8.262, 6.514, 13.903], [7.543, 7.472, 22.059], [4.042, 6.099, 23.531], [7.618, 7.443, 19.907], [9.946, 1.693, 15.291], [2.294, 10.056, 23.164], [4.045, 8.907, 23.591], [9.292, 0.808, 21.58], [5.37, 0.216, 19.494], [9.617, 9.595, 18.678], [10.591, 3.469, 15.986], [1.609, 1.833, 14.658], [9.298, 7.146, 17.679], [5.991, 1.686, 15.282], [4.044, 0.849, 23.534], [2.294, 8.589, 21.772], [10.022, 4.657, 18.324], [5.795, 6.065, 21.578], [0.688, 2.988, 18.123], [4.044, 2.224, 22.064], [9.294, 3.334, 21.775], [5.794, 4.808, 23.16], [7.541, 3.658, 23.589], [4.043, 7.475, 22.061], [10.435, 8.854, 17.042], [7.543, 8.906, 23.586], [4.09, 2.883, 17.967], [1.909, 8.54, 17.689], [0.545, 3.656, 23.589], [7.657, 2.154, 19.912], [5.795, 10.057, 23.163], [9.296, 8.586, 21.771], [0.541, 6.097, 23.539], [7.475, 8.678, 18.151], [5.305, 4.37, 18.493], [9.297, 6.058, 21.578], [2.431, 8.242, 19.563], [2.288, 6.063, 21.581], [4.045, 3.658, 23.589], [2.15, 1.46, 17.791], [9.361, 6.181, 19.468], [0.544, 7.469, 22.065], [4.337, 5.432, 15.814], [5.946, 5.989, 19.435], [2.419, 3.997, 17.59], [0.545, 8.905, 23.591], [7.543, 6.1, 23.531], [8.326, 9.123, 16.324], [2.294, 4.807, 23.162], [7.543, 2.221, 22.065], [0.581, 7.349, 19.956], [4.286, 1.967, 19.7], [0.544, 2.22, 22.063], [5.794, 3.341, 21.769], [6.306, 6.986, 17.75], [5.656, 7.6, 14.92], [0.307, 2.12, 19.888], [5.797, 0.815, 21.582], [9.294, 4.806, 23.163], [0.542, 0.846, 23.535], [7.495, 4.898, 16.134], [2.515, 4.025, 15.132], [5.788, 10.371, 14.368], [7.334, 10.171, 19.518], [1.752, 1.94, 12.356], [0.232, 7.732, 15.383], [7.996, 1.589, 15.192], [7.682, 4.995, 19.525], [0.378, 10.537, 15.989], [1.096, 5.643, 14.451], [0.675, 3.86, 12.059], [5.915, 3.423, 14.382], [2.498, 7.842, 13.784], [3.917, 2.118, 15.923], [9.633, 5.607, 15.939], [4.35, 7.671, 16.902], [7.577, 3.403, 18.0], [5.94, 1.914, 17.358], [3.815, 9.628, 19.891], [4.188, 8.994, 13.811], [7.41, 8.798, 14.355], [2.452, 0.631, 16.052]]}, "notes_on_the_results": {"known_limit": "Where our DFT code holds a lanthanide's 4f shell in the core, it uses pslibrary's PAW files with an added f projector. That projector was set by agreement with VASP, so a repeat in VASP isn't wholly independent. "}, "run_times": ["melt and quench of 2 cells with the learned potential PET-MAD, 64 runs (165 atoms): 2,221 to 6,675 s each on 4 vCPUs (AMD EPYC, Intel Xeon).", "r²SCAN relaxation in our DFT code, 128 runs (165 atoms): 161 to 1,222 s each on 16 vCPUs (AMD EPYC, Intel Xeon).", "HSE06 single point in our DFT code, 4 runs (165 atoms): 526 to 1,057 s each on 16 vCPUs (AMD EPYC, Intel Xeon)."]}